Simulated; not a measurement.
{"formula": "Th2SbN2", "space_group": "I4/mmm", "property": "plasma frequency and Fermi velocity", "method": {"name": "r²SCAN", "program": "The DFT code and BoltzTraP2 26.3.1", "known_error": "In our tests on 28 metals, its plasma frequencies missed the measured ones by 13% in the median and were mostly too high, most of all in the magnets Fe and FeSn, at 1.7 and 2.6 times the measured."}, "notes": ["BoltzTraP2 interpolated the bands from 525 irreducible k-points. The sums over the Fermi surface are at 300 K, without spin–orbit coupling. The plasma frequency is Drude's, unscreened. All electrons are taken to have one mean free path λ, which isn't calculated. Correlations that make electrons heavier are left out."], "values": {"plasma_frequency_eV": 3.88, "rms_fermi_velocity_1e5_m_per_s": 8.6, "resistivity_times_mean_free_path_1e-16_ohm_m2": 28.3, "lowest_plasma_frequency_eV": 0.39, "highest_plasma_frequency_eV": 4.74, "resistivity_times_mean_free_path_along_best_axis_1e-16_ohm_m2": 18.9, "resistivity_times_mean_free_path_along_worst_axis_1e-16_ohm_m2": null}, "structure": {"cell": {"a": 4.051, "c": 13.897}, "sites": [["Th", "4e", 0, 0, 0.3333], ["Sb", "2a", 0, 0, 0], ["N", "4d", 0, 0.5, 0.25]], "relaxed_in": "r²SCAN", "starting_structure": "a measured one from the Crystallography Open Database"}, "ground_state": {"method": "r²SCAN", "program": "dft", "energy_above_hull_meV_per_atom": 0, "magnetic_order": "none"}, "notes_on_the_results": {"notes": ["The plasma frequency is 4.74 eV in the ab plane and 0.39 along c, with a root mean square of 3.88.", "The resistivity times λ is 18.9 × 10⁻¹⁶ Ω m² in the ab plane and 2700 along c, with a harmonic mean of 28.3. A product of over 999 isn't given as a value, since it is only rough, and the k-mesh's noise can make it far too low."]}, "run_times": {"this_property": ["r²SCAN single point with band energies, 4 runs (5 atoms, 400 k-points): from 10 s (bands at 87 k-points) to 19 s (bands at 320 k-points) on 4 vCPUs (AMD EPYC), summing to 56 s.", "r²SCAN single point with band energies (5 atoms, 400 k-points, bands at 525 k-points): 8 s on 16 vCPUs (AMD EPYC).", "BoltzTraP2, band interpolation and Boltzmann transport, 3 runs (5 atoms, 2 bands): from 4 s (87 irreducible k-points) to 6 s (161 irreducible k-points) on 4 vCPUs (Intel Xeon), summing to 15 s.", "Together these used 6.9 vCPU-minutes."]}}